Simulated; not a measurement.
{"material": "amorphous Zn₇₀Sn₃₀ oxide", "nominal_atomic_percent": {"O": 56.52, "Sn": 13.04, "Zn": 30.43}, "how_its_cells_were_made": "The learned potential PET-MAD-S 1.6 cooled 6 melts of about 100 atoms (starting temperature 3100 to 3500 K) at 68 to 670 K/ps, with its pressure corrected to DFT's, to 45% of their starting temperature, and then to 300 K in a few ps. VASP, in r²SCAN+rVV10 without spin, then relaxed each glass's atoms and volume at 0 K. Springs kept the hot anions from pairing. So fast a quench leaves more disorder than a real glass has, and the composition may really crystallise or unmix.", "cell": "Number 6 of 6. One cell's values scatter about the glass's.", "atoms_in_the_cell": {"O": 56, "Sn": 13, "Zn": 30}, "structure": {"method": "A learned potential's quench, last relaxed in r²SCAN+rVV10 by our DFT code.", "cubic_cell_side_angstrom": 10.626, "positions_angstrom": {"O": [[2.46, 6.08, 10.53], [9.99, 9.79, 3.75], [3.81, 9.95, 3.08], [9.65, 7.56, 6.93], [8.7, 2.69, 8.28], [0.47, 7.04, 1.55], [4.76, 4.87, 4.81], [4.96, 10.27, 6.15], [9.27, 6.67, 4.31], [3.12, 6.42, 2.93], [10.54, 0.73, 0.76], [7.5, 4.32, 5.5], [0.91, 2.05, 6.24], [6.25, 2.17, 7.48], [8.94, 3.05, 0.61], [5.18, 10.6, 9.94], [5.5, 4.82, 7.74], [3.13, 0.63, 8.5], [8.98, 1.65, 5.45], [8.47, 1.38, 2.72], [2.59, 5.53, 6.94], [3.8, 2.86, 6.71], [4.14, 7.65, 5.04], [1.01, 1.61, 3.34], [1.28, 3.7, 1.44], [5.89, 0.8, 2.18], [8.43, 6.24, 0.82], [0.17, 5.92, 9.16], [3.63, 1.88, 4.09], [6.97, 3.64, 2.48], [2.3, 9.03, 0.07], [1.23, 6.94, 5.26], [3.42, 3.51, 9.69], [6.64, 9.6, 4.3], [0.38, 9.82, 6.16], [1.89, 4.34, 4.24], [8.07, 10.03, 7.61], [4.89, 8.3, 1.09], [4.43, 7.93, 8.47], [9.56, 3.91, 3.32], [6.24, 2.06, 4.79], [10.19, 4.99, 6.37], [6.36, 6.55, 2.8], [7.92, 5.6, 8.17], [9.87, 8.54, 9.85], [8.03, 0.61, 10.42], [6.1, 2.87, 10.34], [8.14, 8.74, 1.78], [10.56, 0.43, 8.63], [0.65, 2.92, 9.02], [6.82, 7.38, 6.18], [1.32, 8.19, 8.22], [5.64, 5.96, 10.45], [4.08, 3.93, 1.95], [3.12, 1.24, 1.0], [7.16, 8.01, 9.67]], "Sn": [[9.71, 1.83, 9.81], [5.62, 3.6, 6.1], [1.01, 7.51, 10.26], [8.0, 2.84, 4.11], [8.36, 6.07, 6.2], [10.11, 9.29, 7.9], [0.82, 6.45, 7.25], [2.71, 2.59, 2.46], [3.03, 5.94, 4.9], [6.7, 7.37, 0.96], [0.08, 0.71, 4.88], [7.15, 1.97, 1.16], [5.11, 0.44, 4.12]], "Zn": [[0.06, 5.11, 4.39], [1.61, 4.19, 10.12], [9.24, 9.82, 0.6], [2.45, 2.84, 5.37], [4.22, 1.74, 9.96], [4.8, 4.3, 0.22], [3.6, 9.54, 9.24], [9.38, 7.27, 2.39], [6.04, 7.54, 4.37], [7.0, 3.73, 8.73], [4.2, 8.49, 6.69], [10.26, 3.3, 7.26], [1.82, 5.58, 1.85], [6.91, 9.38, 6.23], [4.59, 1.12, 7.35], [10.49, 8.27, 4.86], [6.89, 9.91, 9.38], [3.73, 8.14, 2.84], [8.55, 4.64, 1.75], [1.66, 0.07, 0.69], [8.14, 10.11, 3.21], [7.93, 1.31, 7.1], [4.63, 10.28, 1.22], [3.61, 4.37, 8.04], [4.05, 7.13, 10.35], [1.53, 1.39, 7.99], [5.41, 4.86, 2.96], [6.12, 6.64, 8.44], [8.86, 6.61, 9.53], [10.32, 2.39, 2.09]]}}, "density": {"method": "The volume that VASP's r²SCAN+rVV10 gave after the learned potential's quench.", "known_error": "It was 4% from the measured density (root mean square) in 45 oxide glasses and dense films.", "g_per_cm3": 6.09}, "thermal_conductivity": {"method": "Calculated by the harmonic theory of Allen and Feldman, in r²SCAN+rVV10 without spin, by our plane-wave PAW DFT code. That relaxed the cell's atoms again at its volume, to 0.003 eV/Å, and found its force constants by perturbation theory, at 500 eV and Γ. They were interpolated to 4×4×4 wavevectors, with the long-ranged forces of the Born charges. A mode's diffusivity sums its couplings to the others by the heat flux, and we gave that sum's delta function a Gaussian's standard deviation of 1 meV, which is four spacings of the lower half of the modes. The modes have Bose–Einstein statistics, and the structure is frozen at every temperature. Anharmonicity, the long free paths of sound waves, any electrons' heat and a film's interfaces are left out.", "known_error": "It usually reads low, and it failed its check on films. For about 55 bulk oxide glasses at room temperature, it gave a median 0.8 of the measured value, and 0.65 to 1.1 for eight in ten. About a quarter of those were measured as diffusivities, which we multiplied by our own heat capacities. For 19 oxide and nitride films the median was 0.8 too, but that range was 0.5 to 1.6, and it predicted the changes between one laboratory's films no better than assuming none. In–Zn and In–Ga–Zn oxides read 0.45 to 0.75, and no oxide of Hf or Zr could be checked. Other temperatures are nearly unchecked, and the cold values can be much lower still, as Si₃N₄'s was at 100 K.", "cautions": ["Some of these results are doubtful; see the notes after them."], "at_300_k_w_per_m_k": 0.831, "along_x_y_and_z_at_300_k_w_per_m_k": [0.815, 0.858, 0.819], "by_temperature_w_per_m_k": {"100 K": 0.473, "150 K": 0.619, "200 K": 0.717, "250 K": 0.785, "300 K": 0.831, "400 K": 0.887, "500 K": 0.917, "600 K": 0.934}, "notes_on_the_results": {"cautions": ["In this cell, the Bragg reflections are near or over our limit for a glass, so there may be some crystalline order."]}}, "dielectric_response": {"method": "Perturbation theory in r²SCAN+rVV10 by our DFT code, on a shifted 2×2×2 mesh, with the ions' part from the harmonic modes at Γ. One soft mode can dominate that part in a cell.", "known_error": "These weren't themselves checked against measurements. In 356 oxide cells both constants were a median 2% above those of a method in VASP, whose static constant erred by about 25% against measured oxides. That one was 1.6 to 1.8 times too high for five of nine films with much La or Zr, and only 0.4 to 0.6 of the four highest measured constants, those of Nb₂O₅, SrTa₂O₆, LaLuO₃ and a bismuth borate.", "electronic_dielectric_constant": 4.22, "static_dielectric_constant": 12.6, "mean_born_charges_e": {"O": -2.08, "Sn": 3.99, "Zn": 2.15}}, "notes_on_the_results": {"remarks": ["1 of the 6 melts showed Bragg peaks at first, and ended amorphous only when cooled again, faster."]}, "run_times": ["r²SCAN+rVV10 relaxation, perturbation theory with a field and Allen–Feldman sums in our DFT code (99 atoms): 657 s on 16 vCPUs (AMD EPYC)."]}